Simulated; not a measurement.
{"material": "amorphous Ge₃₈La₃₁Nb₃₁ oxide", "family": "optical oxide films and glasses", "design": {"base": "La", "second": "Ge", "second_percent": 38, "third": "Nb", "third_percent": 31, "fourth": null, "fourth_percent": 0}, "nominal_atomic_percent": {"Ge": 12.67, "La": 10.33, "Nb": 10.33, "O": 66.67}, "method": "One cell of this glass, which learned potentials quenched from the melt and DFT then relaxed. One cell's values scatter about the glass's. Springs kept the hot anions from pairing. So fast a quench leaves more disorder than a real glass has, and the composition may really crystallise or unmix. VASP then calculated the cells in r²SCAN+rVV10 at one k-point, without spin. A cell counts as relaxed if no force is over 0.15 eV/Å. A learned potential proposes how the ions follow a strain or a field, and directions in which it slides are pinned. That can leave one cell's modulus a fifth too high. The moduli are Voigt's averages, an upper bound. Neighbours are counted within 1.32 times the cation's usual distance to its three nearest anions, and their means are over the cations. The mean bond length averages each kind of bond's median. The formation energy is from the elements' crystals and molecules, whose runs had their own cutoff and k-meshes, with no correction. The electrons' responses are plain r²SCAN's. The spectrum is of independent electrons on a finer mesh, with the empty bands raised by HSE06's shift. Tauc's line is fitted where α is 30,000 to 200,000 per cm, and no gap is given where it ends well below the cells' lowest transitions. The index is at 633 nm, from ε∞ in a finite field, with that spectrum's dispersion.", "check_against_measurements": {"summary": "Against measurements on dense films and bulk glasses of oxides and oxynitrides, this method's mean error, and its root-mean-square error in a change, were: density 1% low and 5% (45 cases); Young's modulus 18% low and 21% (29 cases); index 1% high and 3% (34 cases); dielectric constant κ 3% low and 37% (76 cases); Tauc gap 13% low and 23% (31 cases, and 1 with no value). Over amorphous materials of all sorts, they were 1% high and 2% for 50 bond lengths, and 1% high and 13% for 53 coordination numbers. No formation energy or thermal conductivity was compared.", "properties": {"density": {"bar": "met", "least_change_taken_as_resolved": "12%"}, "Young's modulus": {"bar": "missed, with an error in a change of 21% (23% among films), against a bar of 11% and 64% for predicting no change", "least_change_taken_as_resolved": "26%"}, "refractive index": {"bar": "missed, with an error in a change of 4.1% among films, against a bar of 3.5% and 19% for predicting no change", "least_change_taken_as_resolved": "7%"}, "dielectric constant κ": {"bar": "missed, with an error in a change of 37% (45% among films), against a bar of 15% and 90% for predicting no change", "least_change_taken_as_resolved": "57%"}, "Tauc gap": {"bar": "missed, with an error in a change of 23%, against a bar of 9% and 39% for predicting no change", "least_change_taken_as_resolved": "26%"}, "mean bond length": {"bar": "missed, with an error in a change of 2.7% among films, against a bar of 2% and 22% for predicting no change", "least_change_taken_as_resolved": "4%"}, "mean coordination number": {"bar": "missed, with an error in a change of 13% (15% among films), against a bar of 10% and 69% for predicting no change", "least_change_taken_as_resolved": "17%"}}}, "known_limit": "In the comparison with measurements, five of nine films with much La or Zr had a calculated κ of 1.6 to 1.8 times the measured one, though two of LaLuO₃ had a third too little. So a rise in κ that comes from adding either may not be real.", "atoms_in_the_cell": {"Ge": 12, "La": 10, "Nb": 10, "O": 64}, "density_g_per_cm3": 4.983, "youngs_modulus_gpa": 66.287, "mean_coordination": 5.625, "mean_bond_length_angstrom": 2.119, "formation_energy_ev_per_atom": -2.755, "static_dielectric_constant": 14.287, "refractive_index": 1.951, "tauc_gap_ev": 5.05, "bulk_modulus_gpa": 58.286, "shear_modulus_gpa": 25.292, "electronic_dielectric_constant": 3.682, "hse06_gap_between_levels_at_gamma_ev": 4.889, "failures": [], "structure_from_the_learned_potential": {"cubic_cell_side_angstrom": 11.221, "positions_angstrom": {"Ge": [[8.82, 1.756, 4.912], [3.56, 9.869, 2.4], [6.521, 8.279, 8.378], [7.436, 10.492, 6.558], [10.589, 3.55, 0.974], [9.128, 6.418, 5.815], [10.578, 5.513, 3.25], [2.176, 0.58, 4.368], [11.104, 8.546, 6.788], [4.649, 10.639, 7.507], [10.368, 10.826, 4.659], [8.559, 1.575, 2.004]], "La": [[6.678, 9.87, 0.102], [5.907, 0.452, 3.572], [10.08, 1.342, 8.198], [2.649, 3.893, 2.662], [0.727, 7.931, 1.507], [3.288, 8.127, 5.639], [6.583, 4.269, 4.622], [11.143, 5.838, 9.126], [1.016, 0.7, 0.681], [8.247, 6.321, 0.204]], "Nb": [[10.487, 9.512, 10.076], [4.173, 6.196, 0.317], [8.311, 4.209, 7.974], [4.44, 5.516, 7.742], [5.811, 3.304, 0.696], [5.461, 7.197, 2.968], [3.792, 2.775, 6.162], [8.395, 8.383, 3.032], [3.04, 3.343, 9.947], [6.497, 1.806, 8.914]], "O": [[6.153, 5.093, 0.392], [0.258, 8.712, 8.48], [3.212, 9.825, 7.155], [7.176, 6.42, 2.726], [10.13, 7.041, 7.091], [8.788, 9.965, 9.805], [7.708, 8.877, 7.202], [2.921, 6.267, 7.196], [2.476, 1.676, 10.286], [5.201, 7.696, 0.831], [10.1, 5.275, 4.902], [2.624, 1.217, 5.934], [4.965, 4.535, 6.19], [5.239, 2.223, 5.106], [8.293, 8.485, 1.161], [0.049, 0.049, 9.661], [1.537, 4.318, 9.666], [4.881, 10.655, 1.623], [2.767, 3.707, 5.026], [2.1, 9.942, 1.521], [9.849, 6.923, 2.466], [0.868, 10.655, 4.367], [10.125, 4.766, 11.084], [6.665, 0.746, 10.34], [5.192, 6.72, 4.685], [5.716, 10.4, 6.055], [7.571, 2.805, 1.005], [5.14, 2.696, 10.211], [8.011, 0.004, 5.035], [4.901, 1.125, 7.835], [9.901, 4.045, 2.54], [3.569, 10.717, 4.021], [7.812, 5.468, 6.432], [7.6, 0.141, 1.864], [8.327, 2.522, 9.141], [5.487, 7.129, 7.549], [1.021, 5.73, 2.847], [6.567, 8.961, 3.238], [6.414, 3.716, 8.191], [1.038, 3.156, 1.049], [10.278, 1.131, 5.802], [10.613, 7.556, 10.714], [9.808, 1.086, 3.447], [1.051, 8.071, 5.635], [8.599, 5.598, 9.108], [4.327, 5.739, 2.283], [8.179, 2.947, 6.007], [2.071, 1.571, 2.966], [7.702, 0.543, 7.709], [5.109, 2.809, 2.344], [4.278, 5.606, 9.665], [7.04, 7.775, 9.918], [10.162, 3.795, 7.878], [3.641, 4.111, 0.449], [9.741, 9.635, 3.455], [7.708, 2.307, 3.535], [8.509, 7.649, 4.818], [5.541, 9.736, 8.788], [10.941, 9.896, 0.642], [10.106, 9.89, 6.232], [3.674, 8.287, 3.128], [3.541, 3.546, 8.005], [9.95, 1.861, 0.88], [2.48, 6.848, 0.304]]}}, "structure_relaxed_by_dft": {"cubic_cell_side_angstrom": 11.198, "positions_angstrom": {"Ge": [[8.827, 1.872, 4.908], [3.532, 9.884, 2.472], [6.588, 8.194, 8.41], [7.828, 10.356, 6.581], [10.539, 3.518, 0.889], [9.011, 6.427, 5.775], [10.466, 5.478, 3.212], [2.111, 0.587, 4.418], [10.974, 8.563, 6.756], [4.9, 10.579, 7.416], [10.237, 10.9, 4.572], [8.521, 1.571, 1.983]], "La": [[6.589, 9.832, 0.128], [5.963, 0.347, 3.688], [10.211, 1.492, 8.139], [2.602, 3.875, 2.664], [0.7, 7.92, 1.516], [3.255, 8.053, 5.667], [6.489, 4.253, 4.51], [11.147, 5.848, 9.066], [0.985, 0.673, 0.71], [8.234, 6.27, 0.201]], "Nb": [[10.398, 9.493, 10.077], [4.124, 6.194, 0.309], [8.272, 4.279, 7.932], [4.508, 5.463, 7.752], [5.747, 3.326, 0.722], [5.416, 7.182, 2.966], [3.779, 2.752, 6.147], [8.366, 8.4, 2.992], [3.026, 3.282, 9.916], [6.577, 1.806, 8.908]], "O": [[6.11, 5.106, 0.394], [0.161, 8.72, 8.445], [3.426, 9.831, 7.033], [7.124, 6.386, 2.731], [10.138, 6.974, 6.985], [8.668, 9.814, 9.874], [7.866, 8.719, 7.309], [2.966, 6.165, 7.173], [2.449, 1.616, 10.258], [5.106, 7.715, 0.865], [9.843, 5.203, 4.81], [2.515, 1.268, 5.984], [5.036, 4.438, 6.224], [5.177, 2.134, 5.072], [8.228, 8.442, 1.136], [11.155, 0.054, 9.652], [1.512, 4.226, 9.578], [4.86, 10.676, 1.704], [2.806, 3.751, 5.013], [2.082, 9.916, 1.564], [9.783, 6.926, 2.449], [0.783, 10.653, 4.414], [10.111, 4.729, 10.953], [6.778, 0.721, 10.294], [5.124, 6.633, 4.668], [6.049, 10.313, 6.049], [7.502, 2.781, 1.001], [5.146, 2.609, 10.223], [8.185, 0.031, 4.983], [5.076, 1.101, 7.771], [9.779, 4.064, 2.409], [3.529, 10.718, 4.096], [7.688, 5.508, 6.414], [7.594, 0.103, 1.888], [8.387, 2.575, 9.062], [5.511, 7.093, 7.545], [0.954, 5.695, 2.888], [6.521, 8.935, 3.226], [6.413, 3.791, 8.32], [1.013, 3.138, 1.035], [10.308, 1.249, 5.755], [10.599, 7.541, 10.707], [9.824, 1.187, 3.38], [1.001, 8.174, 5.633], [8.594, 5.69, 9.042], [4.253, 5.744, 2.266], [8.086, 2.994, 6.017], [2.027, 1.563, 2.991], [7.93, 0.505, 7.699], [5.088, 2.966, 2.427], [4.252, 5.572, 9.655], [6.912, 7.657, 9.998], [10.15, 3.921, 7.79], [3.624, 4.08, 0.435], [9.729, 9.639, 3.378], [7.674, 2.306, 3.538], [8.476, 7.722, 4.806], [5.649, 9.689, 8.784], [10.885, 9.878, 0.666], [9.907, 9.916, 6.212], [3.655, 8.288, 3.192], [3.58, 3.466, 8.009], [9.885, 1.838, 0.796], [2.407, 6.793, 0.281]]}}, "run_times": ["melt and quench on the learned potential PET-MAD-S 1.6 (with VASP's single points, to correct its pressure), 6 runs (96 to 99 atoms): 6,222 to 9,520 s each on 4 vCPUs (AMD EPYC).", "r²SCAN+rVV10 relaxation in VASP, 6 runs (96 to 99 atoms): 1,460 to 3,120 s each on 16 vCPUs (AMD EPYC, Intel Xeon).", "r²SCAN response to a field in VASP, 4 runs (96 to 99 atoms): 3,775 to 6,387 s each on 16 vCPUs (AMD EPYC).", "r²SCAN+rVV10 force constants in VASP, 4 runs (96 to 99 atoms): 1,272 to 2,353 s each on 16 vCPUs (AMD EPYC, Intel Xeon).", "r²SCAN+rVV10 elastic constants in VASP, 6 runs (96 to 99 atoms): 2,250 to 4,615 s each on 16 vCPUs (AMD EPYC, Intel Xeon).", "HSE06 levels in VASP, 4 runs (96 to 99 atoms): 366 to 473 s each on 16 vCPUs (AMD EPYC, Intel Xeon).", "r²SCAN optical spectrum in VASP, 4 runs (96 to 99 atoms): 1,115 to 1,600 s each on 16 vCPUs (AMD EPYC, Intel Xeon).", "r²SCAN response to a field in VASP (again, by damped steps, as the Born charges had missed their sum rule), 2 runs (96 atoms): 2,942 to 8,884 s each on 16 vCPUs (AMD EPYC, Intel Xeon)."]}